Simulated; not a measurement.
{"material": "amorphous Hf₅₀Ta₅₀ oxide", "family": "optical oxide films and glasses", "design": {"base": "Ta", "second": "Hf", "second_percent": 50, "third": null, "third_percent": 0, "fourth": null, "fourth_percent": 0}, "nominal_atomic_percent": {"Hf": 15.38, "O": 69.23, "Ta": 15.38}, "method": "One cell of this glass, which learned potentials quenched from the melt and DFT then relaxed. One cell's values scatter about the glass's. Springs kept the hot anions from pairing. So fast a quench leaves more disorder than a real glass has, and the composition may really crystallise or unmix. VASP then calculated the cells in r²SCAN+rVV10 at one k-point, without spin. A cell counts as relaxed if no force is over 0.15 eV/Å. A learned potential proposes how the ions follow a strain or a field, and directions in which it slides are pinned. That can leave one cell's modulus a fifth too high. The moduli are Voigt's averages, an upper bound. Neighbours are counted within 1.32 times the cation's usual distance to its three nearest anions, and their means are over the cations. The mean bond length averages each kind of bond's median. The formation energy is from the elements' crystals and molecules, whose runs had their own cutoff and k-meshes, with no correction. The electrons' responses are plain r²SCAN's. The spectrum is of independent electrons on a finer mesh, with the empty bands raised by HSE06's shift. Tauc's line is fitted where α is 30,000 to 200,000 per cm, and no gap is given where it ends well below the cells' lowest transitions. The index is at 633 nm, from ε∞ in a finite field, with that spectrum's dispersion.", "check_against_measurements": {"summary": "Against measurements on dense films and bulk glasses of oxides and oxynitrides, this method's mean error, and its root-mean-square error in a change, were: density 1% low and 5% (45 cases); Young's modulus 18% low and 21% (29 cases); index 1% high and 3% (34 cases); dielectric constant κ 3% low and 37% (76 cases); Tauc gap 13% low and 23% (31 cases, and 1 with no value). Over amorphous materials of all sorts, they were 1% high and 2% for 50 bond lengths, and 1% high and 13% for 53 coordination numbers. No formation energy or thermal conductivity was compared.", "properties": {"density": {"bar": "met", "least_change_taken_as_resolved": "12%"}, "Young's modulus": {"bar": "missed, with an error in a change of 21% (23% among films), against a bar of 11% and 64% for predicting no change", "least_change_taken_as_resolved": "26%"}, "refractive index": {"bar": "missed, with an error in a change of 4.1% among films, against a bar of 3.5% and 19% for predicting no change", "least_change_taken_as_resolved": "7%"}, "dielectric constant κ": {"bar": "missed, with an error in a change of 37% (45% among films), against a bar of 15% and 90% for predicting no change", "least_change_taken_as_resolved": "57%"}, "Tauc gap": {"bar": "missed, with an error in a change of 23%, against a bar of 9% and 39% for predicting no change", "least_change_taken_as_resolved": "26%"}, "mean bond length": {"bar": "missed, with an error in a change of 2.7% among films, against a bar of 2% and 22% for predicting no change", "least_change_taken_as_resolved": "4%"}, "mean coordination number": {"bar": "missed, with an error in a change of 13% (15% among films), against a bar of 10% and 69% for predicting no change", "least_change_taken_as_resolved": "17%"}}}, "atoms_in_the_cell": {"Hf": 16, "O": 72, "Ta": 16}, "density_g_per_cm3": 8.875, "youngs_modulus_gpa": 141.223, "mean_coordination": 6.344, "mean_bond_length_angstrom": 2.064, "formation_energy_ev_per_atom": -3.369, "static_dielectric_constant": 19.503, "refractive_index": 2.154, "tauc_gap_ev": 4.747, "bulk_modulus_gpa": 129.565, "shear_modulus_gpa": 53.561, "electronic_dielectric_constant": 4.47, "hse06_gap_between_levels_at_gamma_ev": 4.572, "failures": [], "structure_from_the_learned_potential": {"cubic_cell_side_angstrom": 10.927, "positions_angstrom": {"Hf": [[4.031, 1.337, 5.612], [2.152, 6.288, 7.668], [5.079, 3.929, 8.157], [1.101, 2.862, 5.648], [10.668, 1.534, 10.719], [7.976, 4.369, 9.729], [5.571, 9.424, 4.625], [9.955, 0.704, 7.215], [2.78, 9.354, 6.809], [7.97, 5.383, 6.516], [0.065, 4.003, 8.551], [5.531, 6.32, 0.097], [6.31, 0.583, 7.637], [0.551, 9.276, 1.311], [7.134, 2.255, 5.081], [3.829, 8.992, 10.182]], "O": [[0.802, 6.502, 4.211], [5.561, 2.386, 6.809], [5.746, 4.608, 9.958], [6.941, 9.682, 7.919], [2.616, 6.445, 2.102], [8.695, 7.434, 7.334], [8.519, 8.591, 9.909], [7.507, 6.431, 9.906], [9.654, 6.787, 2.481], [3.111, 10.868, 9.971], [9.465, 3.946, 2.838], [1.37, 2.315, 1.048], [2.847, 7.279, 5.933], [4.941, 10.128, 2.807], [4.466, 1.775, 1.035], [8.305, 3.721, 5.497], [9.35, 9.156, 1.452], [5.505, 7.906, 9.526], [9.456, 1.26, 1.397], [1.1, 9.261, 5.489], [1.234, 5.573, 9.464], [0.545, 10.67, 0.063], [1.602, 10.857, 7.628], [1.189, 2.29, 9.278], [9.757, 0.788, 9.115], [6.368, 6.601, 7.29], [2.702, 2.285, 6.754], [0.717, 5.1, 1.292], [7.254, 3.043, 0.528], [7.484, 5.776, 3.274], [8.61, 5.36, 0.64], [4.182, 0.159, 7.492], [9.149, 6.508, 5.135], [10.824, 10.589, 2.96], [2.906, 8.2, 8.5], [9.762, 9.693, 6.93], [3.758, 5.52, 4.441], [4.051, 5.474, 7.3], [8.042, 1.201, 6.77], [4.708, 8.124, 0.988], [2.328, 0.093, 2.348], [0.339, 0.909, 5.324], [3.326, 10.39, 5.01], [8.35, 0.996, 4.011], [1.307, 4.595, 6.956], [10.579, 2.678, 7.043], [6.761, 3.133, 3.157], [6.706, 7.704, 4.925], [7.175, 7.655, 1.402], [3.438, 3.659, 2.631], [1.744, 8.803, 3.062], [7.173, 0.26, 1.435], [9.315, 5.033, 8.167], [4.394, 7.816, 4.038], [5.998, 5.122, 5.284], [5.612, 5.121, 1.809], [3.962, 2.574, 9.059], [7.088, 4.058, 7.94], [9.492, 8.826, 4.376], [5.933, 0.31, 5.456], [5.47, 10.34, 10.869], [2.159, 8.331, 0.274], [7.322, 9.414, 3.207], [0.809, 3.918, 4.027], [4.831, 8.651, 6.41], [2.409, 1.704, 4.158], [6.487, 1.467, 9.431], [4.954, 2.656, 4.464], [10.852, 7.432, 0.257], [9.751, 3.355, 10.073], [3.551, 6.14, 10.538], [0.531, 7.31, 7.184]], "Ta": [[10.899, 5.234, 2.986], [7.803, 4.354, 2.144], [8.911, 10.895, 2.597], [7.24, 7.962, 8.505], [6.031, 9.406, 1.535], [2.526, 7.234, 3.769], [4.94, 4.341, 3.498], [4.92, 6.696, 5.817], [1.798, 6.4, 0.267], [2.791, 1.906, 2.058], [8.238, 7.568, 3.65], [8.903, 7.411, 0.395], [10.154, 8.109, 6.113], [1.436, 10.692, 4.161], [2.669, 1.199, 8.677], [6.165, 1.455, 0.321]]}}, "structure_relaxed_by_dft": {"cubic_cell_side_angstrom": 10.89, "positions_angstrom": {"Hf": [[4.033, 1.402, 5.59], [2.124, 6.255, 7.693], [5.069, 3.908, 8.123], [1.105, 2.88, 5.61], [10.647, 1.504, 10.695], [7.955, 4.311, 9.706], [5.487, 9.438, 4.58], [9.988, 0.631, 7.163], [2.816, 9.345, 6.815], [7.942, 5.301, 6.527], [0.062, 3.938, 8.515], [5.503, 6.25, 0.144], [6.326, 0.586, 7.598], [0.512, 9.166, 1.255], [7.139, 2.229, 5.051], [3.788, 8.943, 10.187]], "O": [[0.533, 6.695, 4.519], [5.552, 2.388, 6.763], [5.733, 4.585, 9.914], [6.904, 9.632, 7.861], [1.902, 6.43, 2.397], [8.69, 7.399, 7.328], [8.386, 8.606, 9.904], [7.511, 6.389, 9.851], [9.648, 6.76, 2.462], [3.071, 10.807, 9.934], [9.625, 3.987, 2.826], [1.4, 2.335, 1.012], [2.845, 7.231, 6.01], [4.93, 10.168, 2.751], [4.505, 1.841, 1.025], [8.333, 3.687, 5.476], [9.286, 9.099, 1.432], [5.456, 7.82, 9.51], [9.434, 1.271, 1.409], [1.334, 9.086, 5.287], [1.235, 5.512, 9.43], [0.588, 10.614, 0.089], [1.574, 10.816, 7.558], [1.197, 2.271, 9.252], [9.789, 0.706, 9.072], [6.347, 6.563, 7.222], [2.679, 2.3, 6.746], [0.597, 4.924, 1.145], [7.294, 3.014, 0.532], [7.475, 5.67, 3.257], [8.587, 5.316, 0.627], [4.168, 0.175, 7.464], [8.946, 6.485, 5.112], [10.813, 10.559, 2.914], [2.911, 8.174, 8.503], [9.841, 9.617, 6.696], [3.815, 5.656, 4.351], [4.031, 5.465, 7.319], [8.054, 1.168, 6.743], [4.684, 8.073, 1.012], [2.45, 0.214, 2.354], [0.396, 0.889, 5.262], [3.368, 10.44, 5.002], [8.347, 0.954, 4.013], [1.289, 4.587, 6.927], [10.563, 2.624, 7.011], [6.817, 3.082, 3.14], [6.495, 7.611, 4.758], [7.142, 7.589, 1.45], [3.449, 3.783, 2.624], [1.744, 8.905, 2.931], [7.19, 0.225, 1.392], [9.292, 4.991, 8.144], [4.13, 7.997, 4.047], [5.956, 5.019, 5.306], [5.644, 5.068, 1.786], [3.953, 2.558, 9.036], [7.07, 4.001, 7.915], [9.423, 8.747, 4.286], [5.925, 0.33, 5.435], [5.447, 10.306, 10.805], [2.137, 8.207, 0.289], [7.264, 9.388, 3.198], [0.953, 4.111, 4.079], [4.823, 8.628, 6.404], [2.417, 1.804, 4.142], [6.504, 1.509, 9.37], [4.958, 2.647, 4.378], [10.756, 7.361, 0.168], [9.715, 3.291, 10.03], [3.501, 5.932, 10.821], [0.553, 7.351, 7.224]], "Ta": [[0.138, 5.368, 2.966], [7.939, 4.259, 2.155], [8.907, 10.822, 2.59], [7.194, 7.916, 8.467], [6.013, 9.377, 1.514], [2.279, 7.453, 4.027], [5.018, 4.384, 3.501], [4.88, 6.679, 5.787], [1.692, 6.261, 0.304], [2.841, 2.044, 2.041], [8.141, 7.515, 3.586], [8.83, 7.354, 0.362], [10.132, 7.932, 6.013], [1.52, 10.724, 4.049], [2.67, 1.189, 8.639], [6.183, 1.447, 0.303]]}}, "run_times": ["melt and quench on the learned potential PET-MAD-S 1.6, 6 runs (104 atoms): 3,476 to 8,407 s each on 4 vCPUs (AMD EPYC, Intel Xeon).", "r²SCAN+rVV10 relaxation in VASP, 6 runs (104 atoms): 441 to 1,203 s each on 16 vCPUs (AMD EPYC, Intel Xeon).", "r²SCAN response to a field in VASP, 4 runs (104 atoms): 1,028 to 2,195 s each on 16 vCPUs (AMD EPYC, Intel Xeon).", "r²SCAN+rVV10 force constants in VASP, 4 runs (104 atoms): 610 to 829 s each on 16 vCPUs (AMD EPYC, Intel Xeon).", "r²SCAN+rVV10 elastic constants in VASP, 6 runs (104 atoms): 744 to 1,402 s each on 16 vCPUs (AMD EPYC, Intel Xeon).", "HSE06 levels in VASP, 4 runs (104 atoms): 183 to 385 s each on 16 vCPUs (AMD EPYC, Intel Xeon).", "r²SCAN optical spectrum in VASP, 4 runs (104 atoms): 587 to 793 s each on 16 vCPUs (AMD EPYC, Intel Xeon)."]}